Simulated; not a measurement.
{"formula": "Ag5NpCl12", "space_group": "P-1", "property": "Bader charges", "method": {"name": "r²SCAN+rVV10, with Bader's analysis of the density", "program": "our DFT code", "known_error": "In our tests on over 100 crystals, our DFT code's and VASP's mean charges of an element differed by 0.01 e in the median, and by about 0.3 e at most, in perchlorates, where our DFT code's match a calculation with all the electrons."}, "notes": ["Sites are numbered by element in the order of the structure's list, and are given only where an element's atoms differ by 0.05 e or more.", "A Bader charge is not an oxidation state: in a salt it's usually smaller, and in an alloy it also counts how the atoms share the space.", "Our own script averages the atoms' charges, and gives any maximum of the density on a bond between two like atoms of a non-metal or metalloid to those atoms.", "The values leave out spin–orbit coupling.", "The remaining notes are on the crystal's structure and ground state.", "A partly filled 5f shell has several states in r²SCAN, and a calculation can end in one that is up to 0.1 eV per atom above the lowest, with another gap and another ranking of the magnetic orders.", "The ground state's moments on neptunium are the spins alone, without the orbital moments that spin–orbit coupling brings. The real moments on neptunium, and their order, may be quite different, or they may vanish.", "r²SCAN puts the filled 5f levels of neptunium too high and the empty ones too low, so the real gap may be much wider than r²SCAN's, as it was by 1.5 to 2 eV in our tests of three dioxides.", "r²SCAN+rVV10 can choose the wrong magnetic order, or give one to a crystal that really has none."], "caution": "The crystal's structure or ground state is in some doubt; see the notes after the results.", "structure": {"cell": {"a": 6.489, "b": 6.49, "c": 11.966, "alpha": 77.5, "beta": 87.56, "gamma": 64.44}, "sites": [["Ag", "1a", 0, 0, 0], ["Ag", "2i", 0.3367, 0.8376, 0.4993], ["Ag", "2i", 0.3345, 0.3325, 0.0003], ["Np", "1g", 0, 0.5, 0.5], ["Cl", "2i", 0.016, 0.7667, 0.632], ["Cl", "2i", 0.0313, 0.3433, 0.8776], ["Cl", "2i", 0.3239, 0.1314, 0.6324], ["Cl", "2i", 0.3114, 0.5589, 0.368], ["Cl", "2i", 0.3014, -0.0095, 0.1248], ["Cl", "2i", 0.3657, 0.6755, 0.8754]], "relaxed_in": "r²SCAN+rVV10", "starting_structure": "a calculated one from the Alexandria database"}, "values": {"mean_charges_e": {"Ag": 0.75, "Np": 2.3, "Cl": -0.5}, "charges_of_unlike_sites_e": {"Ag1": 0.84, "Ag2": 0.62, "Ag3": 0.84, "Cl1": -0.58, "Cl2": -0.43, "Cl3": -0.58, "Cl4": -0.58, "Cl5": -0.43, "Cl6": -0.43}, "mean_basin_volumes_Å3": {"Ag": 17.8, "Np": 18.1, "Cl": 27.9}}, "ground_state": {"method": "r²SCAN+rVV10", "program": "our DFT code", "energy_above_hull_meV_per_atom": 24, "magnetic_order": "ferrimagnetic"}, "notes_on_the_results": {"notes": ["The remaining notes are on the crystal's structure and ground state.", "The crystal's relaxation moved far from the starting structure.", "A further run with spin–orbit coupling ended with markedly other moments than the ground state's, which may or may not be the coupling's doing."]}, "run_times": {"this_property": ["Our DFT code, r²SCAN+rVV10 single point with Bader charges (18 atoms, 96 k-points, spin-polarised): 5.0 min on 16 vCPUs (Intel Xeon)."]}}